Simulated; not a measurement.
{"formula": "V6WRu5", "space_group": "Cmmm", "property": "magnetic ground state among collinear orders", "method": {"name": "r²SCAN", "program": "dft", "known_error": "On metals of V to Ni other than oxides and halides in our tests, it told rightly whether a magnet has a net moment or is an antiferromagnet in 82 of 96, made strong magnets' net moments 14% too large on average, and gave moments to 13 of 22 that have no magnetic order. Its competing phases and elements may have used any of our builds. Put on one zero, their energies agreed within 0.13 meV per atom in nine of ten, but about one magnetic run in fifty ended in another state."}, "notes": ["The moments are spins alone, and a site's is that within a sphere whose radius is about 0.4 of its atom's shortest bond.", "A label such as V1 counts that element's sites, in the structure's order.", "The values with spin–orbit coupling rest on a further run, with no atom moved and the spins started along c. All the others leave it out.", "The polarisation is averaged over about 0.1 eV.", "Moments that are too large can reverse the polarisation's sign, as they do in iron.", "In our tests r²SCAN made most magnetic metals' net moments too large, a few by over half. A weak moment can be several times too large, and even a large one may not be real."], "caution": "Some of these results are doubtful; see the notes after them.", "structure": {"cell": {"a": 4.245, "b": 12.766, "c": 6.008}, "sites": [["V", "4k", 0, 0, 0.2494], ["V", "8n", 0, 0.3349, 0.2494], ["W", "2b", 0.5, 0, 0], ["Ru", "2c", 0.5, 0, 0.5], ["Ru", "4i", 0, 0.1696, 0], ["Ru", "4j", 0, 0.1677, 0.5]], "relaxed_in": "r²SCAN", "starting_structure": "a calculated one from the Alexandria database"}, "values": {"magnetic_order": "ferromagnetic", "kind_of_order_is_decided_in_this_method": true, "net_moment_μB_per_formula_unit": 2.96, "magnetisation_T": 0.21, "site_moments_μB": {"V1": 0.66, "V2": 0.63, "W": -0.27, "Ru1": -0.21, "Ru2": -0.17, "Ru3": -0.16}, "spin_polarisation_at_fermi_level_percent": 66, "with_spin_orbit": {"sizes_of_spin_moments_μB": {"V": 0.62, "W": 0.26, "Ru": 0.16}, "net_spin_moment_μB_per_formula_unit": 3.0}, "without_it_on_the_same_k_points": {"sizes_of_spin_moments_μB": {"V": 0.63, "W": 0.26, "Ru": 0.16}, "net_spin_moment_μB_per_formula_unit": 3.01}, "list_of_orders": [{"order": "parallel spins", "energy_meV_per_magnetic_atom": 0}, {"order": "spins opposed in none of the V2–V2 pairs at 3.01 Å and all at 3.03 Å (0.4 μB on V and 0.1 μB on W)", "energy_meV_per_magnetic_atom": 17.8}, {"order": "spins opposed in half of the V2–V2 pairs at 3.01 Å and none at 3.03 Å (0.2 μB on V and 0.1 μB on W)", "energy_meV_per_magnetic_atom": 17.8}]}, "ground_state": {"method": "r²SCAN", "program": "dft", "energy_above_hull_meV_per_atom": 20}, "notes_on_the_results": {"notes": ["By their coarse meshes of k-points, the list's energies can be several meV off.", "The opposed moments on W are too small to count in the order's name, and over 0.5 μB they would make it ferrimagnetic.", "This is the lowest state found from 24 collinear starts. The list's distances and energies, per V, are from rougher runs with fewer k-points, on the structure relaxed from parallel spins. With the two compared states relaxed and with the full k-points, the best other state, which has no moments, lies 19.2 meV per V higher. An order that turns over less often, as with two layers up and two down, or unevenly, as with one spin in four, lies closer to parallel spins, at +17.8 meV per V in the rougher runs, but isn't counted as the best other state. The list leaves out the state without moments, which lies at +18.0."]}}